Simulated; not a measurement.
{"formula": "InSb", "space_group": "F-43m", "property": "the optical frequencies, with the atoms that move in each", "method": {"name": "lattice dynamics at Γ, starting from the crystal as relaxed in revPBE+D3", "program": "our DFT code", "run_in": "revPBE+D3", "as_run": ["Our DFT code calculated the vibrations at Γ by perturbation theory in revPBE+D3, for the relaxed crystal."], "in_general": "The harmonic frequencies at the zone centre of the primitive cell are calculated in the ground state's own method and magnetic order, for a metal or an insulator. They leave out the longitudinal shift, anharmonicity and the rest of the zone, so they can't show that a crystal is stable. Against 15 or more crystals' measurements, r²SCAN's and HSE06's highest frequency was typically 2 or 3% off, more if soft. Our DFT code gives the force constants, or VASP the forces on displaced atoms, from which our own scripts take them. The scripts impose the crystal's symmetry and the acoustic sum rule, and find the modes."}, "notes": ["Our DFT code calculated the vibrations at Γ by perturbation theory in revPBE+D3, for the relaxed crystal."], "values": {"lowest_optical_vibration_at_Γ_in_cm⁻¹": 177, "highest_vibration_at_Γ_without_the_longitudinal_shift_in_cm⁻¹": 177}, "structure": {"cell": {"a": 6.52}, "sites": [["In", "4a", 0, 0, 0], ["Sb", "4c", 0.25, 0.25, 0.25]], "relaxed_in": "revPBE+D3", "starting_structure": "a measured one from the Crystallography Open Database"}, "notes_on_the_results": {"notes": ["Optical vibrations at Γ in cm⁻¹: 177 (×3). Its kinetic energy is 51% In and 49% Sb.", "Each element's frequency in cm⁻¹, if one of its atoms moved in every primitive cell, all in step, with the other atoms held, as a root mean square over sites and directions: In 127 and Sb 124. The root mean square of all the frequencies at Γ, with the three acoustic ones as zero, is 125 cm⁻¹."]}, "run_times": {"this_calculation": ["Our DFT code, revPBE+D3 DFPT Γ-point phonons with their ground state (2 atoms, 14×14×14 k-mesh): 22 s on 4 vCPUs (Intel Xeon)."]}}